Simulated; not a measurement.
{"formula": "C20H28CoN4O12", "space_group": "P-1", "property": "relaxed structure and formation energy", "method": {"name": "r²SCAN+rVV10", "program": "dft", "known_error": "On molecular and organic crystals with hydrogen in our tests, none with a Hubbard U, it put 14 formation energies 0.1 eV per atom below their measured enthalpies, and made volumes 5% too small, on average. Its competing phases and elements may have used any of our builds. Put on one zero, their energies agreed within 0.13 meV per atom in nine of ten, but about one magnetic run in fifty ended in another state."}, "notes": ["The hull is built from a list of measured and predicted phases of these elements, in the same method. Most of those were relaxed by a learned potential and then loosely by DFT, which in a few left the potential's cell as it was.", "In our tests the cohesive energies of 22 transition metals missed by 0.4 eV per atom on average, and a compound carries its elements' errors in proportion.", "The formation energy leaves out zero-point energy, which matters with so much hydrogen, and in our tests those of compounds rich in N–H bonds lay 0.06 to 0.19 eV per atom below their measured enthalpies.", "The cohesive energy is relative to free atoms, and not to free molecules.", "An organic compound can lie far above the hull and still keep, since its bonds change only over high barriers.", "The groups are judged by their atoms' distances, and leave out bonds to metals.", "A label such as N1 counts that element's sites, in the structure's order.", "The formation energy is relative to N₂ molecules, H₂ molecules, ferromagnetic fcc Co (lower in r²SCAN+rVV10 than its usual form), graphite and O₂ molecules.", "Our list of phases has no other structure of this formula, so none was compared.", "Without a U, the gap in r²SCAN+rVV10 of a compound with moments on an open d shell can be several times too narrow.", "r²SCAN+rVV10 can choose the wrong magnetic order, or give one to a crystal that really has none."], "caution": "Some of these results are doubtful; see the notes after them.", "values": {"formation_energy_eV_per_atom": -0.511, "energy_above_hull_meV_per_atom": 133, "cohesive_energy_eV_per_atom": 4.79, "band_gap_eV": 1.78, "gap_is_direct": false, "least_direct_gap_eV": 1.8, "density_g_per_cm3": 1.69, "volume_Å3_per_atom": 8.69, "magnetic_order": "ferromagnetic", "kind_of_order_is_decided_in_this_method": false, "net_moment_μB_per_formula_unit": 3.0, "covalent_groups_of_non_metals_per_formula_unit": {"C6H6N2O": 2, "H2O": 6, "C8H4O4": 1}, "dimensions_of_bonding": 0, "is_polar": false, "nearest_neighbours_Å": {"H–O": 0.97, "N–H": 1.01, "H–C": 1.08, "C–O": 1.24, "N–C": 1.33, "C–C": 1.38, "Co–O": 2.05}, "neighbours": {"N1": "2 C at 1.34 Å (118° apart) and 1 Co at 2.12 Å", "N2": "2 H at 1.01 and 1.02 Å (118° apart) and 1 C at 1.33 Å", "H1": "1 N at 1.01 Å, facing 1 O at 2.34 Å (N–H···O 173°)", "H2, H4, H6 and H14": "1 O at 0.98 to 1.00 Å, facing 1 O at 1.62 to 1.74 Å (O–H···O 172 to 179°)", "H3": "1 N at 1.02 Å, facing 1 O at 1.82 Å (N–H···O 163°)", "H5, H8, H9, H10, H12 and H13": "1 C at 1.08 to 1.09 Å", "H7 and H11": "1 O at 0.97 Å, facing 1 O at 1.77 to 1.86 Å (O–H···O 168 to 170°)", "Co": "4 O (2 at 2.05 and 2 at 2.10 Å) and 2 N at 2.12 Å [CoO₄N₂ octahedron, angles 85 to 95°]", "C1 and C2": "3 C at 1.39 to 1.50 Å", "C3": "1 O at 1.24 Å, 1 N at 1.33 Å (O–C–N 123°) and 1 C at 1.50 Å", "C4": "2 O at 1.26 and 1.27 Å (122° apart) and 1 C at 1.49 Å", "C5, C7, C9 and C10": "1 H at 1.08 to 1.09 Å and 2 C at 1.38 to 1.40 Å (C–C–C 118 to 120°)", "C6 and C8": "1 H at 1.08 Å, 1 N at 1.34 Å and 1 C at 1.38 to 1.39 Å (N–C–C 123°)", "O1, O3 and O5": "1 C at 1.24 to 1.27 Å", "O2 and O4": "2 H at 0.98 to 1.00 Å (104 to 109° apart) and 1 Co at 2.05 to 2.10 Å", "O6": "2 H at 0.97 Å (106° apart)"}, "lowest_mixture_of_other_formulas": [{"formula": "(NH4)2CO3·H2O", "space_group": "Pnma", "share_of_atoms": 0.523, "formation_energy_eV_per_atom": -0.855, "structure_is_from": "OQMD"}, {"formula": "C", "share_of_atoms": 0.277}, {"formula": "H2O", "space_group": "R-3", "share_of_atoms": 0.185, "formation_energy_eV_per_atom": -1.067, "structure_is_from": "the Materials Project"}, {"formula": "Co", "share_of_atoms": 0.015}], "energy_above_that_mixture_meV_per_atom": 133}, "structure": {"cell": {"a": 6.444, "b": 9.716, "c": 10.386, "alpha": 104.73, "beta": 101.72, "gamma": 109.04}, "sites": [["N", "2i", 0.0122, 0.7793, 0.922], ["N", "2i", 0.0977, 0.7827, 0.2999], ["H", "2i", 0.0702, 0.8815, 0.3277], ["H", "2i", 0.197, 0.0948, 0.2712], ["H", "2i", 0.256, 0.7863, 0.3463], ["H", "2i", 0.2518, 0.1879, 0.8909], ["H", "2i", 0.3126, 0.4039, 0.5213], ["H", "2i", 0.2719, 0.0286, 0.8351], ["H", "2i", 0.2968, 0.1599, 0.5316], ["H", "2i", 0.3325, 0.5977, 0.2536], ["H", "2i", 0.3393, 0.3369, 0.1734], ["H", "2i", 0.3663, 0.8733, 0.0138], ["H", "2i", 0.3784, 0.0799, 0.6319], ["H", "2i", 0.4032, 0.6196, 0.9486], ["H", "2i", 0.405, 0.6853, 0.6258], ["H", "2i", 0.4129, 0.0768, 0.2288], ["Co", "1a", 0, 0, 0], ["C", "2i", 0.041, 0.4916, 0.8373], ["C", "2i", 0.0519, 0.658, 0.5592], ["C", "2i", 0.0745, 0.3429, 0.7971], ["C", "2i", 0.1062, 0.8265, 0.6251], ["C", "2i", 0.1718, 0.4968, 0.1961], ["C", "2i", 0.1775, 0.3513, 0.1508], ["C", "2i", 0.1765, 0.4468, 0.5123], ["C", "2i", 0.2158, 0.7667, 0.9549], ["C", "2i", 0.228, 0.6036, 0.5709], ["C", "2i", 0.2373, 0.6263, 0.9165], ["O", "2i", 0.0533, 0.1257, 0.3939], ["O", "2i", 0.2491, 0.095, 0.9156], ["O", "2i", 0.2631, 0.3423, 0.8549], ["O", "2i", 0.2561, 0.0707, 0.1924], ["O", "2i", 0.3129, 0.9161, 0.7004], ["O", "2i", 0.4339, 0.161, 0.5931]], "relaxed_in": "r²SCAN+rVV10", "before_relaxation": {"source": "a measured one from the Crystallography Open Database", "space_group": "P-1", "cell": {"a": 6.496, "b": 9.759, "c": 11.014, "alpha": 105.27, "beta": 103.91, "gamma": 106.53}, "sites": [["N", "2i", 0.0103, 0.7745, 0.9264], ["N", "2i", 0.101, 0.784, 0.3016], ["H", "2i", 0.0698, 0.869, 0.3269], ["H", "2i", 0.1997, 0.0776, 0.2521], ["H", "2i", 0.2387, 0.7778, 0.345], ["H", "2i", 0.2918, 0.1794, 0.9317], ["H", "2i", 0.296, 0.4116, 0.5173], ["H", "2i", 0.2991, 0.0261, 0.8808], ["H", "2i", 0.3038, 0.1579, 0.5407], ["H", "2i", 0.3037, 0.5805, 0.2493], ["H", "2i", 0.3171, 0.3422, 0.1735], ["H", "2i", 0.3406, 0.8392, 0.0124], ["H", "2i", 0.3653, 0.0884, 0.637], ["H", "2i", 0.3708, 0.6061, 0.9457], ["H", "2i", 0.3709, 0.6667, 0.6205], ["H", "2i", 0.4087, 0.0885, 0.2174], ["Co", "1a", 0, 0, 0], ["C", "2i", 0.0381, 0.4858, 0.8376], ["C", "2i", 0.046, 0.6551, 0.5633], ["C", "2i", 0.0702, 0.3358, 0.796], ["C", "2i", 0.0941, 0.8209, 0.6348], ["C", "2i", 0.1702, 0.4965, 0.1963], ["C", "2i", 0.1764, 0.3524, 0.1503], ["C", "2i", 0.1764, 0.4468, 0.51], ["C", "2i", 0.2089, 0.7539, 0.9592], ["C", "2i", 0.221, 0.5996, 0.572], ["C", "2i", 0.229, 0.6141, 0.9186], ["O", "2i", 0.0672, 0.1315, 0.3831], ["O", "2i", 0.2446, 0.0853, 0.9222], ["O", "2i", 0.2536, 0.3296, 0.8532], ["O", "2i", 0.2551, 0.0626, 0.1878], ["O", "2i", 0.2953, 0.9058, 0.7119], ["O", "2i", 0.4223, 0.1579, 0.5985]]}}, "measured": ["Measured at an unlisted temperature: a = 6.496 Å, b = 9.759 Å, c = 11.014 Å, α = 105.27°, β = 103.91° and γ = 106.53° (Acta Crystallographica E, 2006; COD 2211430). The relaxed volume is 7.0% smaller. In the measured cell, the relaxed fractional coordinates put every atom but H within 0.22 Å of its measured place, and every H within 0.51 Å. A measured place of H is often rough, above all where it was found with X-rays, which hardly see H and put it too near the atom that it is bonded to."], "notes_on_the_results": {"notes": ["DFT reaches this structure both by itself and after a learned potential has taken the relaxation's first steps. No distortion of lower symmetry was looked for, except any that an order of spins or orbitals brings, so the crystal may be unstable against one.", "The lowest orders that were compared lie within 1 meV per magnetic atom of each other, so in this method the crystal would order only below about 10 K, if at all, unless other pairs of spins couple more strongly.", "Its volume ends 7% smaller than in the measured structure from which it began. The calculation leaves out thermal and zero-point expansion.", "The strongest bonds, judged by their lengths, form separate CoC₁₂O₆N₄H₂₀, C₈H₄O₄ and H₂O groups, and the shortest contact between those is H–O at 1.62 Å. That joins two of one kind of part, and not parts of different kinds. Between atoms other than H it is O–O at 2.61 Å.", "The magnetic order is undecided, since the lowest states are too close to rank with confidence.", "The band gap is indirect, from the zone-boundary point k = (0, 0.5, −0.5) to the zone-boundary point k = (0.5, 0, −0.5). Both edges of the gap belong to the minority spin. The least direct gap within one spin lies at the zone-boundary point k = (0.5, 0, −0.5). Here k is in the reciprocal axes of the conventional cell."]}, "run_times": {"relaxation_and_ground_state": ["The learned potential PET-OMat, first guess at the structure, which DFT may not use (65 atoms): 28 s on 4 vCPUs (Intel Xeon).", "r²SCAN+rVV10 single point, 19 runs: from 10 s (65 atoms, 24 k-points, light settings) to 81 s (65 atoms, 96 k-points, spin-polarised) on 16 vCPUs, summing to 7.7 min.", "r²SCAN+rVV10 relaxation, 9 runs (spin-polarised): from 17 s (65 atoms, 12 k-points, 2 steps) to 4.5 min (65 atoms, 24 k-points, 13 steps) on 16 vCPUs, summing to 15 min.", "r²SCAN+rVV10 single point with band energies, 3 runs (65 atoms, 96 k-points, spin-polarised): from 62 s to 1.7 min (both of those: bands at 30 k-points) on 16 vCPUs, summing to 4.1 min.", "Together these used 7.0 vCPU-hours."]}}